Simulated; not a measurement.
{"step": "Al(CH3CH(CH2)CH3)3Cl* + NiCl* → Al(CH3CH(CH2)CH3)2Cl* + Ni(CH3CH(CH2)CH3)Cl*", "abbreviations": {"CH3CH(CH2)CH3": "isobutyl, C4H9"}, "face": "Ni₂Al₃(10-11)", "about": "Part of a network of reactions for the thermal atomic layer deposition of Ni2Al3 on itself. The slab was cut from the crystal at rev-vdW-DF2's lattice (a = 4.023, c = 4.895 Å), and is 8.5 Å thick, with its lowest 56% of atoms held and Al outermost. In rev-vdW-DF2 it had the lowest surface energy of 27 endings of 9 low-index faces that aren't polar, each in its smallest cell, at chemical potentials midway between those of the film's equilibria with its two neighbouring solids. In rev-vdW-DF2's tests of this slab with Cl, CO and an adatom, a finer k-mesh than the energies' moved an energy of adsorption by up to 0.01 eV (0.9%), a wider cell (where the site was the same) by 0.01 eV (0.9%), and more held layers by 0.04 eV (2.9%), where the percentages are of those energies' mean size.", "method": "Plane-wave PAW DFT in our DFT code. rev-vdW-DF2 made the structures and vibrations, from starts that learned potentials proposed, and r²SCAN+rVV10, optB88-vdW and RPBE are single points on those structures. optB88-vdW is close kin to rev-vdW-DF2, so their agreement shows little, and RPBE has no dispersion, so it binds large fragments too weakly. A star marks what is adsorbed. Each fragment is alone in its cell on a clean face, where a film that grows is crowded and rough. Energies are electronic, with no zero-point energy unless they say so. The slab is Al96Ni48, with its lowest 80 atoms held, in a cell of 1.93 nm² by 30 Å, with a dipole correction. Its k-mesh is 2×2 shifted for structures and 3×3 for energies, which are extrapolated from a Gaussian smearing of 0.2 eV. Each energy had a search for lower electronic states. rev-vdW-DF2's also tested for a magnet, and the other methods have spin only where it found one. Wavenumbers are with the slab held still, so by the reduced mass the stretch of a bond to one of its atoms is too low, by up to about half where that atom is much the lighter. Reactants and products are each at their lowest found, and apart, from runs that aren't among those timed here. Atoms count as bonded within 1.22 times the sum of their covalent radii plus 0.1 Å, and hollows of different stacking aren't told apart.", "search": "The learned potential PET-MAD began 36 scans and 80 guesses with the bonds half made, and refined the lowest, which it also tried at 24 other places. Another learned potential climbed from 32 copies of the lowest tops. DFT tried 3 of the lowest paths, and a lower one may exist. Moves between sites and conformers are taken to be faster than the step. One calculator jumped between all these structures, which is the likely cause of any warning on its trajectory's energy.", "known_errors": ["Against 15 barriers of small molecules on Ru, Rh, Ir and NiAl, derived from measurements (three are those of functionals that match molecular beams, one of them RPBE), the mean absolute error was 0.41 eV (46% of the mean size) in rev-vdW-DF2, 0.50 (55%) in r²SCAN+rVV10, 0.35 (39%) in optB88-vdW and 0.16 (18%) in RPBE. On average rev-vdW-DF2 put the 7 from the gas 0.56 eV (77%) too low, the 5 splittings on the surface 0.29 eV (31%) too low and the 3 recombinations 0.28 eV (22%) too high. In rev-vdW-DF2, 29 differences between them of over 0.2 eV (0.87 on average) were 58% off, and 86% had the right sign. So rev-vdW-DF2 missed our pass mark (0.2 eV and 25%, with differences under 50% off and 85% right in sign). RPBE met it. Trends between faces are barely tested. No measured case had a halogen, a precursor or a large ligand, or was on Mo or a silicide.", "In all 26 whole reactions that were checked against tabulated enthalpies (of metal halides, carbonyls and RuO₄), all four methods put the way from the gaseous precursor to the film too far uphill, by a mean 1.6 to 1.9 eV a molecule (47% to 57% of the mean size). Their spread doesn't show this error, and how it's shared among the steps is unknown.", "A random 162 steps were searched again on PET-MAD alone, about three times as hard and from another seed. In rev-vdW-DF2 its top was over 0.1 eV lower (about 14% of a typical barrier) in 24, and that much higher in 11. Only 10 of the lower ones were converged saddles that lead to the products, and those were at most 0.5 eV lower.", "As a test of the program alone, VASP made r²SCAN+rVV10 single points on the same structures for 1099 steps of smaller fragments without spin. Its barriers differed from our DFT code's by a mean 0.004 eV (0.6% of their mean size), and by at most 0.03."], "outcome": "The top is a saddle that was converged on DFT's forces, with a negative curvature along its mode. DFT relaxations from its two sides gave the structures before and after it. Those could stop at 0.05 eV/Å, so either may be a shelf and no true minimum. It's the highest point of a path of several stages, not all of which DFT followed. The saddle's mode hardly changes the reacting Al–C or C–Ni distance, so it's mainly another motion, such as a turn, a slide or an approach to the slab.", "top_above_the_reactants_eV": {"rev-vdW-DF2": 0.7, "r²SCAN+rVV10": 0.72, "optB88-vdW": 0.71, "RPBE": 0.8, "range": "0.10 eV, 14% of their mean size (0.02 eV without RPBE)"}, "reaction_energy_eV": {"rev-vdW-DF2": -0.53, "r²SCAN+rVV10": -0.6, "optB88-vdW": -0.48, "RPBE": -0.21, "range": "0.39 eV, 86% of their mean size (0.12 eV without RPBE)", "signs": "agree"}, "rates": {"about": "By transition-state theory, at kT/h over the highest in free energy of the top and the two sides, with no tunnelling, diffusion or count of equivalent paths. Where two fragments meet, a constant is per site, and is to be multiplied by both coverages. The adsorbate's atoms vibrate harmonically on a rigid slab, with imaginary modes and those under 50 cm⁻¹ raised to that, which understates the entropy of what is loosely bound.", "°C": [200, 300, 400], "forward": {"rev-vdW-DF2_zero_point_change_to_the_top_eV": -0.02, "rev-vdW-DF2_prefactor_over_the_top_at_300_°C_per_s": "3.2e+12", "log10_rate_constant_per_s": {"rev-vdW-DF2": [5.3, 6.6, 7.5], "r²SCAN+rVV10": [5.1, 6.4, 7.3], "optB88-vdW": [5.2, 6.5, 7.4], "RPBE": [4.2, 5.6, 6.7], "range": [1.1, 1.0, 0.8], "range_without_RPBE": [0.2, 0.2, 0.2]}}, "backward": {"rev-vdW-DF2_zero_point_change_to_the_top_eV": 0.07, "rev-vdW-DF2_prefactor_over_the_top_at_300_°C_per_s": "1.3e+12", "log10_rate_constant_per_s": {"rev-vdW-DF2": [-1.7, 0.7, 2.4], "r²SCAN+rVV10": [-2.7, -0.1, 1.7], "optB88-vdW": [-1.2, 1.1, 2.7], "RPBE": [0.6, 2.6, 4.0], "range": [3.3, 2.7, 2.3], "range_without_RPBE": [1.5, 1.2, 1.0]}}}, "in_rev-vdW-DF2": {"apart": {"Al(CH3CH(CH2)CH3)3Cl*": "Cl to 1 Al", "NiCl*": "Ni to 4 Al; Cl to 1 Al", "Al(CH3CH(CH2)CH3)2Cl*": "Al to 1 Al; Cl to 1 Al", "Ni(CH3CH(CH2)CH3)Cl*": "Ni to 4 Al; C to 1 Al; Cl to 1 Al"}, "along_the_path": {"before": {"eV_against_the_top_on_the_structures_mesh": -0.24, "parting_Al1–C2_Å": 2.0, "forming_C2–Ni42_Å": 3.75, "bonded": "Cl to 1 Al (×2); Ni to 4 Al"}, "top": {"eV_against_the_top_on_the_structures_mesh": 0.0, "parting_Al1–C2_Å": 2.0, "forming_C2–Ni42_Å": 3.5, "bonded": "Cl to 1 Al (×2); Ni to 4 Al"}, "after": {"eV_against_the_top_on_the_structures_mesh": -0.33, "parting_Al1–C2_Å": 2.22, "forming_C2–Ni42_Å": 2.07, "bonded": "Cl to 1 Al (×2); Ni to 4 Al"}}, "at_the_top": {"bonds_to_the_slab_Å": {"Cl41–Al(s)": [2.54], "Ni42–Al(s)": [2.35, 2.38, 2.4, 2.41], "Cl43–Al(s)": [2.43]}, "own_bonds_Å": {"Al1–C2": 2.0, "C2–C5": 1.53, "C5–C7": 1.52, "C5–C11": 1.53, "Al1–C15": 1.98, "C15–C18": 1.54, "C18–C20": 1.53, "C18–C24": 1.53, "Al1–C28": 2.03, "C28–C31": 1.52, "C31–C33": 1.53, "C31–C37": 1.53, "Al1–Cl41": 2.52, "Ni42–Cl43": 2.25}, "bader_charge_e": -3.06, "bader_charges_e": {"Al1": 2.25, "C2": -0.65, "C5": 0.09, "C7": 0.03, "C11": 0.02, "C15": -0.67, "C18": 0.09, "C20": 0.02, "C24": 0.03, "C28": -0.65, "C31": 0.08, "C33": 0.02, "C37": 0.02, "Cl41": -0.86, "Ni42": -1.43, "Cl43": -0.7}, "work_function_eV": {"clean": 3.88, "with_it": 4.1}, "largest_move_of_a_slab_atom_Å": 0.32, "wavenumbers_cm-1": "36i 24 33 38 43 52 56 64 73 85 87 90 95 99 115 121 128 143 150 151 162 165 169 195 204 226 236 239 251 260 264 271 282 292 342 362 371 378 392 409 418 462 550 590 616 644 674 769 795 808 816 873 877 889 898 931 934 940 942 945 951 974 984 1001 1054 1059 1102 1131 1146 1158 1163 1165 1167 1184 1192 1234 1249 1271 1279 1301 1307 1343 1346 1347 1359 1362 1366 1379 1381 1390 1424 1426 1430 1433 1434 1439 1443 1444 1448 1448 1451 1456 2574 2623 2717 2843 2874 2882 2883 2898 2914 2918 2919 2921 2924 2929 2931 2974 2981 2984 2985 2986 2993 2996 2996 2998 3004 3005 3006", "structure_Å": "Al1 0.00 0.00 3.89; C2 -2.00 0.08 3.97; H3 -2.22 -0.56 4.85; H4 -2.37 -0.51 3.11; C5 -2.86 1.34 4.08; H6 -2.77 1.90 3.10; C7 -2.40 2.29 5.18; H8 -2.49 1.80 6.16; H9 -3.02 3.21 5.20; H10 -1.35 2.59 5.04; C11 -4.35 1.01 4.21; H12 -4.69 0.37 3.38; H13 -4.54 0.47 5.15; H14 -4.97 1.92 4.21; C15 1.23 0.36 5.40; H16 2.25 0.19 5.00; H17 1.19 1.44 5.64; C18 1.07 -0.43 6.72; H19 1.03 -1.51 6.49; C20 -0.22 -0.07 7.45; H21 -1.12 -0.29 6.84; H22 -0.25 1.01 7.68; H23 -0.32 -0.62 8.40; C24 2.27 -0.21 7.64; H25 2.18 -0.79 8.57; H26 3.21 -0.50 7.15; H27 2.35 0.86 7.91; C28 0.40 -1.55 2.64; H29 -0.48 -1.40 1.96; H30 1.34 -1.25 2.14; C31 0.47 -2.99 3.13; H32 0.52 -3.68 2.24; C33 1.76 -3.24 3.91; H34 1.81 -2.61 4.81; H35 1.84 -4.30 4.22; H36 2.65 -3.01 3.29; C37 -0.77 -3.41 3.91; H38 -0.74 -4.48 4.17; H39 -1.69 -3.22 3.33; H40 -0.86 -2.84 4.85; Cl41 1.03 1.71 2.35; Ni42 -2.14 2.53 1.46; Cl43 -1.33 4.36 2.49; Al(s) 2.31 1.83 0.15; Al(s) -3.18 0.84 0.09; Al(s) -1.01 4.15 0.09; Al(s) -3.69 3.49 -0.02; Al(s) -0.59 1.43 0.02"}}, "notes": ["Whatever has over nine atoms other than H is in a wider cell than the rest. Each energy is taken against its own cell's clean slab."], "run_times": ["a search for a fragment's poses with the learned potential PET-MAD (185 atoms): 1,570 s on 16 vCPUs (AMD EPYC).", "a search for a step's saddles with the learned potential PET-MAD (187 atoms): 11,250 s on 16 vCPUs (AMD EPYC).", "rev-vdW-DF2 search for a saddle and its ends in our DFT code, with the learned potential PET-MAD choosing the steps, 2 runs (187 atoms): 2,451 to 21,067 s each on 16 vCPUs (Intel Xeon).", "rev-vdW-DF2 relaxation of a slab in our DFT code (144 atoms): 128 s on 16 vCPUs (Intel Xeon).", "a run of our DFT code that needed more memory, 2 runs (144 to 187 atoms): 572 to 746 s each on 16 vCPUs (Intel Xeon).", "rev-vdW-DF2 single point on a slab in our DFT code, with a search for lower electronic states, 2 runs (144 to 187 atoms): 417 to 515 s each on 32 vCPUs (AMD EPYC, Intel Xeon).", "r²SCAN+rVV10 single point on a slab in our DFT code, with a search for lower electronic states, 2 runs (144 to 187 atoms): 364 to 780 s each on 16 vCPUs (Intel Xeon).", "optB88-vdW single point on a slab in our DFT code, with a search for lower electronic states, 2 runs (144 to 187 atoms): 288 to 301 s each on 16 vCPUs (Intel Xeon).", "RPBE single point on a slab in our DFT code, with a search for lower electronic states, 2 runs (144 to 187 atoms): 231 to 268 s each on 16 vCPUs (Intel Xeon).", "rev-vdW-DF2 single point on a slab in our DFT code, with a search for lower electronic states (144 atoms): 91 s on 16 vCPUs (Intel Xeon).", "searches for saddles and their ends with a learned potential, and not DFT (187 atoms): 30 s on one shared H100.", "rev-vdW-DF2 force constants of an adsorbate by finite differences in our DFT code, 8 runs (187 atoms): 2,104 to 5,640 s each on 16 vCPUs (Intel Xeon)."]}